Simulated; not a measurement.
{"formula": "C10H8MnN6O4S2", "space_group": "P-1", "property": "band gap", "method": {"name": "HSE06, without phonons or spin–orbit coupling", "program": "dft", "known_error": "In our tests on 44 magnetic insulators of 3d metals, HSE06 missed the measured gap, mostly an edge of absorption, by 0.7 eV on average, and was usually too wide."}, "notes": ["Whether the gap is direct is judged in the zone of the magnetic cell, which is twice as large as the crystal's primitive cell and folds its bands.", "The remaining notes are on the crystal's structure and ground state.", "r²SCAN+rVV10 can choose the wrong magnetic order, or give one to a crystal that really has none."], "values": {"band_gap_eV": 2.02, "gap_type": "indirect", "least_direct_gap_eV": 2.09}, "structure": {"cell": {"a": 6.846, "b": 7.014, "c": 8.114, "alpha": 83.77, "beta": 67.2, "gamma": 75.21}, "sites": [["Mn", "1a", 0, 0, 0], ["C", "2i", 0.1562, 0.304, 0.6821], ["C", "2i", 0.1834, 0.9079, 0.5298], ["C", "2i", 0.1976, 0.0042, 0.3715], ["C", "2i", 0.3528, 0.5405, 0.9197], ["C", "2i", 0.4293, 0.3509, 0.9654], ["O", "2i", 0.0283, 0.177, 0.1865], ["O", "2i", 0.351, 0.8714, 0.9125], ["N", "2i", 0.0144, 0.0947, 0.3412], ["N", "2i", 0.0674, 0.2241, 0.8166], ["N", "2i", 0.4238, 0.6899, 0.9544], ["H", "2i", 0.2355, 0.5807, 0.8557], ["H", "2i", 0.3249, 0.8336, 0.5605], ["H", "2i", 0.3507, 0.0159, 0.266], ["H", "2i", 0.3739, 0.2279, 0.9445], ["S", "2i", 0.2802, 0.4119, 0.5006]], "relaxed_in": "r²SCAN+rVV10", "starting_structure": "a measured one from the Crystallography Open Database"}, "ground_state": {"method": "r²SCAN+rVV10", "program": "dft", "energy_above_hull_meV_per_atom": 455, "band_gap_eV": 1.04, "magnetic_order": "antiferromagnetic"}, "notes_on_the_results": {"notes": ["The remaining notes are on the crystal's structure and ground state.", "Its volume ends 5% smaller than in the measured structure from which it began. The calculation leaves out thermal and zero-point expansion."]}, "run_times": {"this_property": ["HSE06 single point with band energies (62 atoms, 12 k-points, bands at 7 k-points, spin-polarised): 1.9 min on 32 vCPUs (AMD EPYC)."]}}